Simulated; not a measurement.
{"property": "binding of a point defect to a dislocation", "host": "Si", "host_structure": "diamond-cubic", "dislocation": "perfect screw dislocation", "burgers_vector": "1/2⟨110⟩, 3.85 Å long", "line": "⟨110⟩", "form": "glide set, reconstructed with a double period, which in r²SCAN lies 0.08 eV/Å above the lowest form found", "defect": "interstitial Ti", "series": ["Interstitials at the perfect screw dislocation (glide set) in Si, by defect", "Interstitial Ti at the dislocations of Si, by dislocation", "Interstitial Ti at the perfect screw dislocation (glide set) in diamond-cubic elements, by host"], "definition": "The defect's energy in the perfect crystal less that at its best place found at the core, each over the same cell without it, so that a positive value means attraction. The defect is defined by the atoms added and removed, and may take any shape. The main value has the Fermi level at the middle of each method's own gap, and on each side the charge that HSE06 makes stable there, among those found. The cores' own bands keep their filling.", "cell": "A periodic cell of 576 atoms, 15.4 Å long along the line, has two straight dislocations of opposite sign. Each lies 19 Å from the nearest other, and the cell was strained to cancel its mean stress, except along the line. They were begun undissociated, and the cell is too small for widely split partials. One dislocation takes the defect.", "method": "Plane-wave PAW DFT in our DFT code, at 0 K, with no vibrations or spin–orbit coupling. Every run has a cutoff of 330 eV (the middle of its fade, and below the program's default for many elements) and Gaussian smearing of 0.01 eV. r²SCAN relaxed the structures, at its own lattice. The values in HSE06 and a dielectric-dependent r²SCAN hybrid (8.5% exact exchange, which is 1/ε∞ in r²SCAN) are single points on those. Each supercell's energy follows our DFT code's search for lower electronic states, magnetic ones included. The reference is a perfect supercell of 576 atoms with the same length along the line. Forces are under 0.02 eV/Å, at the k-point (¼, ¼, ¼). Charged cells have Kumagai and Oba's correction, with r²SCAN's static permittivity (a mean of 11.7), and the two cells are aligned by the potential at the atoms farthest from the cores. A charge counts only where our own test finds its carriers bound to the defect, and not spread through the cell or along a core. A carrier that only a hybrid's own relaxation would trap is missed.", "search": "At the core the learned potential PET-MAD made 96 relaxations, from unlike hollows and other places and from random leaps. At each charge of the main search another learned potential relaxed 76 starts. In 224 more in all, the interstitial had changed places with a near atom. DFT relaxed 23 structures: the lowest of those, and at other charges its own lowest. The perfect crystal was searched likewise, with 4 in DFT.", "known_errors": "This kind of calculation missed its small check against measurements. In Si, r²SCAN binds neutral O 44% and neutral B 90% more strongly than measured, and neutral Au 53% more weakly, though measurements average over sites. A weaker check of sites, mostly against images of nitride alloys, passed with 9 of 10: in eight cases in GaN, AlN and diamond (four from one experiment) r²SCAN puts the solute on the observed side of the core, as its size alone would, and in GaN it picks the dislocation that gathers more Al, but not the one that gathers more Mg. Binding energies in other hosts, and the charge levels, are unchecked. In 15 repeats, a cell with 1.8 times the atoms changed r²SCAN's binding by 0.025 eV (3%) on average, and by up to 0.08 eV (20%) for a charged dopant in GaAs. In 5, a longer line changed it by 0.016 eV (1%) on average. In 29 random cases, two searches from different seeds, one twice as wide and neither with exchanges of atoms, gave main values within 0.05 eV in 25. For a vacancy and an interstitial in SiC they differed by 0.6 and 0.7 eV (19 and 66%). In 6 cases the energy at some charge differed by over 0.1 eV, so the other charges and the levels are less sure. On 67 bindings in 14 semiconductors, r²SCAN in VASP differed by 0.024 eV (2%) on average, and at most by 0.18 eV (43%), for Cu in InP. That leaves out five in which VASP ended in another spin state, and those in which it gave no value. In 58 tests of r²SCAN, PBEsol and RPBE on small cells, these settings gave forces within 0.5% of those at 600 eV with the default cores.", "charge": {"at_the_core": 1, "in_the_perfect_crystal": 1}, "binding_energy_eV": {"r²SCAN": 0.49, "HSE06": 0.43, "dielectric-dependent r²SCAN hybrid": 0.42}, "agreement": "All find attraction. They span 0.07 eV, or 16% of their mean size.", "by_charge": {"+2": {"r²SCAN at the core": "11 Si at 2.64–3.20 Å, 2.0 μB, but not stable while the clean core is neutral, so the core itself may hold these carriers", "r²SCAN in the perfect crystal": "10 Si at 2.47–2.81 Å, 2.0 μB, and metastable, as freeing carriers to a band gains 0.09 eV"}, "+1": {"r²SCAN at the core": "9 Si at 2.49–2.97 Å, 1.0 μB", "r²SCAN in the perfect crystal": "10 Si at 2.47–2.77 Å, 3.0 μB", "binding_eV": {"r²SCAN": 0.49, "HSE06": 0.43}}, "0": {"r²SCAN at the core": "10 Si at 2.47–3.04 Å, 2.0 μB", "r²SCAN in the perfect crystal": "10 Si at 2.45–2.79 Å, 2.0 μB", "binding_eV": {"r²SCAN": 0.87, "HSE06": 0.91}}, "−1": {"r²SCAN at the core": "10 Si at 2.47–3.03 Å, 1.0 μB, but not stable while the clean core is neutral, so the core itself may hold these carriers", "r²SCAN in the perfect crystal": "10 Si at 2.45–2.77 Å, 1.0 μB, and metastable, as freeing carriers to a band gains 0.06 eV"}, "−2": {"r²SCAN at the core": "leaves electrons in a band", "r²SCAN in the perfect crystal": "not calculated"}}, "charge_levels": {"about": "Transitions between the charges that count, in eV above the perfect crystal's valence edge, so with no shallow, hydrogen-like ones. HSE06 has only the charges that r²SCAN makes stable, or nearly so, in or near its gap, at the core or in the crystal. The core's are given only within the window in which the clean core stays neutral, as judged by the clean array's bands and by opening a bond to trap two carriers.", "r²SCAN": {"crystal's_gap": 0.77, "in_the_perfect_crystal": {"+1/0": 0.69}, "window": [0.21, 0.57], "at_the_core": {"+1/0": 0.3}, "binding_eV_with_the_Fermi_level_at_the_window's_ends": [0.49, 0.77]}, "HSE06": {"crystal's_gap": 1.15, "in_the_perfect_crystal": {"+2/+1": 0.14, "+1/0": 1.07}, "window": [0.22, 0.95], "at_the_core": {"+1/0": 0.6}, "binding_eV_with_the_Fermi_level_at_the_window's_ends": [0.43, 0.81]}}, "by_place": {"about": "r²SCAN's binding at each unlike place that it relaxed, with the charge +1 there and in the perfect crystal.", "columns": ["x from the core's middle (Å)", "y", "the clean site's volume (% over the crystal's)", "nearest atoms", "binding (eV)"], "rows": [[-0.5, -1.6, 2.9, "9 Si at 2.49–2.97 Å, with 1 μB, for 3 in the crystal", 0.49], [1.3, -0.9, 3.6, "11 Si at 2.69–3.29 Å", 0.43], [0.6, 1.7, 2.0, "10 Si at 2.48–3.02 Å", 0.39], [1.0, -0.7, 4.7, "10 Si at 2.61–3.21 Å, with 1 μB, for 3 in the crystal", 0.3], [3.8, 4.3, 1.1, "10 Si at 2.43–2.82 Å", 0.2], [1.1, 1.7, 3.4, "7 Si at 2.32–2.87 Å, with 1 μB, for 3 in the crystal", -0.11]]}, "structures_in_r²SCAN": {"about": "Of the main states. Atoms are given in Å from the guest, with z along the line, and at the core y normal to {111}. The crystal's nearest neighbours are 2.36 Å apart. An interstitial's clean site is the six nearest atoms of the clean cell. A Löwdin charge depends on its basis, and suits only a comparison of the two places.", "clean_core": {"period_ang": 7.7, "in_7.70_ang_of_line": {"rings_of_3_4_5_or_7_atoms": {"5": 4, "7": 8}, "atoms_without_their_four_usual_neighbours": {}}, "shortest_and_longest_bonds_ang": {"Si–Si": [2.29, 2.52]}, "least_and_greatest_bond_angle_deg": [92, 126]}, "at_the_core": {"ang_from_the_core's_middle": 1.7, "clean_site's_Voronoi_volume_percent_over_the_crystal's": 2.9, "electron's_potential_energy_at_the_clean_site_over_the_far_atoms'_eV": -0.11, "nearest_atoms": "9 Si at 2.49–2.97 Å", "host_atoms_that_moved_over_0.3_bonds": 0, "Lowdin_charge_e": 0.69, "moment_added_to_the_cell_muB": 1.0, "guest's_Hirshfeld_moment_muB": 0.64, "charge_correction_eV": 0.06, "atoms": ["Ti 0.00 0.00 0.00", "Si -0.30 2.28 -0.94", "Si 1.17 -1.22 -1.88", "Si -2.33 -1.01 -0.47", "Si -1.06 -1.88 1.68", "Si 1.11 -1.04 2.32", "Si -0.34 1.98 1.92", "Si 1.29 1.14 -2.22", "Si 2.21 -1.83 0.31", "Si -2.47 1.32 -0.99", "Si -1.12 -1.83 -2.29", "Si 1.25 1.13 3.37", "Si -2.39 1.27 2.81", "Si 3.27 1.98 -1.15"]}, "in_the_perfect_crystal": {"nearest_atoms": "10 Si at 2.47–2.77 Å", "host_atoms_that_moved_over_0.3_bonds": 0, "Lowdin_charge_e": 0.51, "moment_added_to_the_cell_muB": 3.0, "guest's_Hirshfeld_moment_muB": 1.41, "charge_correction_eV": 0.07, "atoms": ["Ti 0.00 0.00 0.00", "Si 1.16 -0.83 -2.02", "Si 1.16 -0.82 2.02", "Si 0.00 2.47 0.00", "Si -2.33 -0.82 0.00", "Si 1.13 1.60 -1.96", "Si 1.13 1.60 1.96", "Si -1.13 -1.60 -1.96", "Si -2.26 1.60 0.00", "Si 2.26 -1.60 0.00", "Si -1.13 -1.60 1.96"]}}, "run_times": ["r²SCAN relaxation of the host alone in the dipole's cell, with a search for lower electronic states, in our DFT code (576 atoms): 301 s on 32 vCPUs (AMD EPYC).", "a search of a defect's sites and shapes, with the learned potential PET-MAD, 2 runs (576 atoms): 263 to 317 s each on 16 vCPUs (AMD EPYC, Intel Xeon).", "r²SCAN relaxation of the defect in the dipole's cell, with a search for lower electronic states, in our DFT code, 23 runs (577 atoms): 51 to 95 s each on one H100.", "relaxations with a learned potential, and not DFT, 18 runs (577 atoms): 3 to 24 s each on one shared H100.", "HSE06 single point of the defect in the dipole's cell, with a search for lower electronic states, in our DFT code, 5 runs (577 atoms): 83 to 158 s each on one H100.", "HSE06 single point of the host alone in the dipole's cell, with a search for lower electronic states, in our DFT code (576 atoms): 44 s on one H200.", "r²SCAN relaxation of carriers that the clean core traps, in the dipole's cell, with a search for lower electronic states, in our DFT code, 2 runs (576 atoms): 362 to 719 s each on 32 vCPUs (AMD EPYC).", "dielectric-dependent r²SCAN hybrid single point of the defect in the dipole's cell, with a search for lower electronic states, in our DFT code (577 atoms): 128 s on one H100.", "dielectric-dependent r²SCAN hybrid single point of the host alone in the dipole's cell, with a search for lower electronic states, in our DFT code (576 atoms): 59 s on one H200.", "r²SCAN relaxation of the host alone in the perfect supercell, with a search for lower electronic states, in our DFT code (576 atoms): 321 s on 32 vCPUs (AMD EPYC).", "r²SCAN relaxation of the defect in the perfect supercell, with a search for lower electronic states, in our DFT code, 4 runs (577 atoms): 51 to 56 s each on one H100.", "HSE06 single point of the defect in the perfect supercell, with a search for lower electronic states, in our DFT code, 4 runs (577 atoms): 58 to 256 s each on one H100.", "HSE06 single point of the host alone in the perfect supercell, with a search for lower electronic states, in our DFT code (576 atoms): 47 s on one H100.", "dielectric-dependent r²SCAN hybrid single point of the defect in the perfect supercell, with a search for lower electronic states, in our DFT code (577 atoms): 71 s on one H100.", "dielectric-dependent r²SCAN hybrid single point of the host alone in the perfect supercell, with a search for lower electronic states, in our DFT code (576 atoms): 56 s on one H200."]}